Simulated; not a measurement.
{"formula": "Ta2NbRh3", "space_group": "Pmma", "property": "electric field gradients and quadrupole couplings", "method": {"name": "r²SCAN", "program": "dft", "known_error": "In our tests on 74 crystals, 83 quadrupole couplings of various elements lay typically 10% from the measured ones, and within 25% four times in five, though small ones can be far off."}, "notes": ["The gradients are for atoms at rest. Vzz is the tensor's principal value of largest size. A coupling is the size of eQVzz/h, for the isotope's tabulated quadrupole moment Q (Stone, IAEA, INDC(NDS)-0833, 2021). A site's number counts its element's sites in the structure's order.", "Spin–orbit coupling is left out, which can move the gradients at and beside Ta. In our tests it moved some heavy elements' by next to nothing, and Bi's in Bi₂Se₃ by over half."], "caution": "Some of these results are doubtful; see the notes after them.", "values": {"sites": {"Ta": {"Vzz_1e21_V_per_m2": -2.89, "asymmetry": 0.84, "isotope": "181Ta", "quadrupole_coupling_size_MHz": 221, "highest_NQR_line_MHz": 43.8}, "Nb": {"Vzz_1e21_V_per_m2": 2.13, "asymmetry": 0.43, "Vzz_axis": "along b (towards a neighbouring Nb)", "isotope": "93Nb", "quadrupole_coupling_size_MHz": 16.5, "highest_NQR_line_MHz": 2.71}, "Rh1": {"Vzz_1e21_V_per_m2": null}, "Rh2": {"Vzz_1e21_V_per_m2": 2.39, "asymmetry": 0.35}}}, "structure": {"cell": {"a": 13.697, "b": 2.846, "c": 4.815}, "sites": [["Ta", "4i", 0.0864, 0, 0.1789], ["Nb", "2e", 0.25, 0, 0.5589], ["Rh", "2f", 0.25, 0.5, 0.0438], ["Rh", "4j", 0.0807, 0.5, 0.6814]], "relaxed_in": "r²SCAN", "starting_structure": "a calculated one, made by putting other elements into a structure from the Materials Project or the Crystallography Open Database and relaxing it with the learned potential PET-OMat"}, "ground_state": {"method": "r²SCAN", "program": "dft", "energy_above_hull_meV_per_atom": 37, "magnetic_order": "none"}, "notes_on_the_results": {"notes": ["In 10²¹ V/m², Vzz comes out as +0.32 (asymmetry 0.12) at Rh1. That isn't given as a value, since it changes much with the k-points.", "By Löwdin's projections, Nb's d orbitals hold 4.24 electrons, and dxy + dx²−y² − (dxz + dyz)/2 − dz² is −0.10, with z along the axis of Vzz. These counts move charge from anions to cations, so they compare only between sites with like neighbours, and to about 0.03 electron. A positive imbalance makes Vzz more positive, but uneven p orbitals, which aren't counted, often outweigh it.", "At Ta and Rh2, a coarser mesh of k-points may change the gradient by up to a quarter, or by 0.04 × 10²¹ V/m² where it is small.", "Where the asymmetry is near 1, Vzz's sign and axis say little."]}, "run_times": {"this_property": ["r²SCAN single point with electric field gradients, 2 runs (12 atoms): 12 s (486 k-points) and 18 s (1,020 k-points) on 16 vCPUs (AMD EPYC).", "r²SCAN single point (12 atoms, 486 k-points): 16 s on 16 vCPUs (AMD EPYC).", "Together these used 12 vCPU-minutes."]}}